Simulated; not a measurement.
{"formula": "As2S3", "space_group": "C2/m", "property": "lattice thermal conductivity", "of": {"temperature_K": 300}, "method": {"name": "the phonons' Boltzmann equation with three-phonon, four-phonon and isotope scattering, and wave-like tunnelling between branches, on forces from r²SCAN+rVV10", "program": "The DFT code, phono3py 4.13 and FourPhonon 1.3, with our own scripts for the force constants", "known_error": "In our tests near 300 K, some in PBEsol, crystals that were too anharmonic for this method or had imaginary modes came out at 0.3 to 4 times the measured value."}, "notes": ["An element's sites are numbered in the order in which the structure lists them.", "Wavevectors q are in the reciprocal axes of the conventional cell."], "caution": "Some of these results are doubtful; see the notes after them.", "values": {"conductivity_W_per_m_K": null}, "structure": {"cell": {"a": 13.394, "b": 3.557, "c": 9.2, "beta": 95.42}, "sites": [["As", "4i", 0.1124, 0, 0.4292], ["As", "4i", 0.2965, 0, 0.8665], ["S", "4i", 0.139, 0, 0.9547], ["S", "4i", 0.2621, 0, 0.3308], ["S", "4i", 0.468, 0, 0.7059]], "relaxed_in": "r²SCAN+rVV10", "starting_structure": "a calculated one from the Open Quantum Materials Database"}, "ground_state": {"method": "r²SCAN+rVV10", "program": "dft", "energy_above_hull_meV_per_atom": 61, "magnetic_order": "none"}, "notes_on_the_results": {"notes": ["The conductivity isn't settled, since at 300 K the calculated widths of its phonons are on average 11.7% of their frequencies, and we trust this perturbation theory only up to 8%. The fitted force constants give no imaginary phonon.", "Much of the heat would pass by tunnelling between modes, which this method overestimates in a crystal of weakly bound layers, chains or molecules. The solution itself came to 1.20 W/(m K), as a mean over directions. That and the figures below may be far off, and count as no values. In our tests, crystals that were too anharmonic mostly came out at 0.4 to 0.9 times their measured conductivities, but CuI at 4 times. The force constants were fitted to the forces in 142 randomly displaced supercells, with Born charges found by perturbation theory with r²SCAN.", "By direction, the solution came to 0.54 W/(m K) along a, 2.24 along b and 0.84 along c, and its principal values are 0.51, 0.85 and 2.24. The lowest lies 12° from the normal to b and c. The lowest isn't settled, since much of it is tunnelling between modes, which this method overestimates across weakly bound layers or chains. The middle principal value, 0.85, may be too high, since 40% of it is tunnelling between modes, which this method overestimates across weakly bound chains or molecules.", "The heat capacity is 1.75 MJ/(m³ K). In displacements as large as classical thermal motion's, the cubic forces are 16% of the harmonic ones. The strongest bonds set that figure, which says little of a loosely held atom. Over all the modes, most of which carry little heat, the phonons' widths are on average 11.7% of their frequencies. Four-phonon collisions make 22% of the scattering of those that carry the heat.", "Half of the heat is carried by phonons below 45 cm⁻¹, and nine tenths below 124, in a spectrum that reaches 355. Half is carried by free paths of over 5.4 nm, in modes that hold 1.8% of the heat capacity. Half is carried by phonons that are faster than 2.1 km/s, and half by those that live longer than 2.5 ps. These medians follow whichever modes still carry the heat, so more scattering can raise them.", "By frequency, in steps of 25 cm⁻¹ from zero, the shares of the heat are 23, 32, 17, 13, 5, 2, 2, 1 and 1%, with 5% above 225. By branch, counted from the lowest at each wavevector, the first 6 carry 18, 19, 26, 7, 5 and 6%, and the other 24 together 19%.", "These are the 8 modes with the largest shares of the heat on this mesh of 1,050 wavevectors, each with its number of equivalent wavevectors, its frequency, speed and lifetime, and their joint share: branch 3 at q = (1/5, 0, 0), ×2, 13 cm⁻¹, 2.5 km/s, 58 ps, 2.6%; branch 3 at q = (0, 1/15, 0), ×2, 34 cm⁻¹, 5.3 km/s, 9.3 ps, 2.4%; branch 3 at q = (1/5, 1/15, 0), ×4, 36 cm⁻¹, 4.9 km/s, 6.9 ps, 2.4%; branch 1 at q = (1/5, 0, 0), ×2, 9 cm⁻¹, 1.9 km/s, 71 ps, 1.9%; branch 2 at q = (1/5, 0, 0), ×2, 11 cm⁻¹, 2.5 km/s, 40 ps, 1.7%; branch 3 at q = (0, 1/15, 1/7), ×4, 41 cm⁻¹, 4.9 km/s, 4.5 ps, 1.6%; branch 3 at q = (0, 0, 1/7), ×2, 17 cm⁻¹, 3.3 km/s, 20 ps, 1.5%; branch 2 at q = (0, 1/15, 0), ×2, 19 cm⁻¹, 3.0 km/s, 18 ps, 1.5%. The modes nearest Γ also stand for the longer waves that the mesh misses, so their shares, and those of the lowest frequencies, depend on the mesh. The four-phonon rates are sampled at random, so the lifetime and share of a mode that is scattered mostly that way can be far off.", "It would be 29% higher without four-phonon scattering, the same with one isotope of each element, and 2% lower by relaxation times, which treat every collision as resisting the flow. Tunnelling between modes gives 28% of it, or 0.34 W/(m K), which is left out of the shares of the heat above. Our own correction for the longest sound waves, which phono3py's mesh samples poorly, gives 8% of the conductivity. In grains of 100 nm, whose walls scatter every phonon, it is 1.07 W/(m K), or 89% as much. That includes 0.34 W/(m K) of tunnelling, which was calculated again with the walls' scattering added to the modes' widths. Of the heat in those grains, tunnelling aside, half is carried below 51 cm⁻¹ and nine tenths below 139, and the lowest three branches carry 57%. Tunnelling isn't calculated again for the mean values without four-phonon scattering and with one isotope of each element, but is held at 0.34 W/(m K).", "By the fitted force constants, the lowest optical mode at Γ is 57 cm⁻¹, with 52% of its kinetic energy on S (19% on S3 and 17% on S2) and 48% on As (36% on As1 and 12% on As2); and the lowest mode of the waves that double the cell, at q = (1, 0, 1/2), is 22 cm⁻¹, with 58% of its kinetic energy on As (33% on As2 and 25% on As1) and 42% on S (24% on S3 and 15% on S1). Under 40 cm⁻¹ the fit can be off by tens of cm⁻¹, and can hide a weak instability. A mode can be low because its atoms are heavy, so these shares needn't show which atom is held most loosely.", "At 300 K its phonons are strongly damped. Heat then also shifts their frequencies, which is left out, and can change the value by a third or more.", "Its harmonic spectrum, by frozen waves, leaves it unsettled whether any mode is imaginary.", "The remaining notes are on the crystal's structure and ground state.", "The crystal lies 61 meV per atom above another structure of this formula, a measured one (COD 9008211) in space group P2_1/c, whose strongest bonds, judged by their lengths, form layers.", "At its size, the gap in r²SCAN+rVV10 is typically 20 to 40% too narrow, by our tests, and can be under half the real one."]}, "run_times": {"this_property": ["Drawing of randomly displaced supercells: 2 s on 4 vCPUs (AMD EPYC).", "r²SCAN+rVV10 single point, 128 runs: from 5 s (30 atoms, 10 k-points) to 31 s (50 atoms, 24 k-points) on 16 vCPUs (AMD EPYC), summing to 22 min.", "r²SCAN+rVV10 single point, 18 runs (30 atoms, 2×2×2 k-mesh): 13 to 17 s each on 4 vCPUs (AMD EPYC), summing to 4.5 min.", "r²SCAN DFPT permittivity and Born charges with their ground state (10 atoms, 108 k-points, 525-point k-mesh for the density and further k-points of its own for the field's response): 85 s on 16 vCPUs (AMD EPYC).", "phono3py and FourPhonon, phonon Boltzmann transport with three-phonon scattering and randomly sampled four-phonon processes, after a fit of force constants to given forces (10 atoms, 1,050 three-phonon q-points): 9.0 min on 16 vCPUs (AMD EPYC).", "Together these used 9.0 vCPU-hours."]}}